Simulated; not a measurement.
{"material": "monolayer ZrSe₂ on Al(110)", "family": "contacts to monolayer semiconductors", "design": {"channel": "ZrSe2", "contact": "Al", "face": "(110)"}, "system": "monolayer ZrSe₂ on Al(110)", "channel": "ZrSe₂", "contact": "Al", "contact_structure": "fcc", "contact_face": "(110)", "method": "One unstrained sheet on a slab of the contact, relaxed in r²SCAN+rVV10 by our DFT code, with 0.1 eV of Gaussian smearing, from a structure that the learned potential PET-MAD had chosen and relaxed. The Fermi level and the electrostatic potential are from r²SCAN+rVV10 single points in our DFT code. The work of separation is from r²SCAN+rVV10 single points on the whole and its two parts, in our DFT code. The free sheet's HSE06 band edges, from our DFT code, with corrections for spin–orbit coupling and the k-mesh from r²SCAN+rVV10 in VASP 6.6.1 (our patched build), are placed by the electrostatic potential at the sheet's innermost atoms. The values are the cells' weighted mean. The sheet can shift the work function even of this contact's underside, so that is taken from a single point on each bare slab, with the contact's atoms left in place, in r²SCAN+rVV10 in our DFT code. The change in the vacuum level is counted from that bare underside too, so it includes any change that the sheet makes by moving the contact's top atoms.", "check_against_measurements": {"summary": "Against published spectra of 18 monolayers on clean conductors (such as those of Bruix et al.), hole barriers were 0.20 eV off (root mean square, and 0.64 at worst), and the change from one channel to another 0.13 eV off, while three monolayer transistors' electron barriers (Xing et al. and Liu et al.) were 0.16 to 0.63 eV under the calculated ones. The change from one contact to another is much less sure: in those spectra it was 0.23 eV off, no better than predicting no change (0.20), and in devices, mostly of thicker flakes that were calculated as one sheet, it was 0.34 eV off against 0.42, a gain that rests on one laboratory's series, with only 5 of 14 large calculated changes measured at half their size or more. One more measured contact gave no result, as its relaxation didn't settle. A later comparison, with one spectrum each of MoSSe, WSSe, PtTe₂, phosphorene, arsenene and PbI₂ (such as that of Sakano et al.), was worse: their hole barriers were 0.38 eV off (0.73 for phosphorene), and a change of channel 0.41 eV, against 0.73 for predicting none. Beyond those, only the dichalcogenides of Mo and W, PtSe₂, InSe and GaSe were compared. The other properties, the metallic compounds and most of the other contacts weren't.", "properties": {"electron barrier": {"bar": "missed, with an error of 0.23 eV in a change of contact in spectra, against 0.20 for predicting no change, though it met the bar in devices and, over all the spectra, for a change of channel", "least_change_taken_as_resolved": "0.45 eV"}, "hole barrier": {"bar": "missed, with an error of 0.23 eV in a change of contact in spectra, against 0.20 for predicting no change, though it met the bar in devices and, over all the spectra, for a change of channel", "least_change_taken_as_resolved": "0.45 eV"}}, "failed": {"a barrier's change between two contacts, against spectra": "an error in a change of 0.23 eV, against a bar of 0.40 and 0.20 for predicting no change, though it beat that against devices"}}, "limits": "This is an ideal, clean and static contact to an undoped sheet, unlike a metal that is evaporated straight onto one. The free sheet's edges are moved rigidly, which leaves out the contact's screening of the gap and the mixing of their states. Barriers read from transistors can be far lower. Only pure Fe, Co and Ni have spin, and no charge density wave is looked for, though a contact's free top layer can relax into one. A thin slab's work function and the change in its vacuum level swing with its thickness, and the sheet can settle differently on each slab. Here the two slabs' changes are 0.03 eV apart (0.7% of the work function).", "caution": "Some of these results are doubtful; see the notes after them.", "definitions": "The electron barrier is the sheet's conduction edge less the Fermi level, and the hole barrier the Fermi level less its valence edge. The spacing is between the two facing planes of atoms. The work of separation parts the two without letting either relax.", "free_sheet": {"structure": "1T", "lattice_A": [3.792, 3.792], "ionisation_energy_eV": 6.015, "electron_affinity_eV": 4.972}, "values": {"electron_barrier_eV": null, "hole_barrier_eV": null, "work_function_of_slab_underside_eV": 4.005, "vacuum_level_change_on_adding_sheet_eV": 1.009, "rigid_work_of_separation_J_per_m2": 0.772, "spacing_between_outer_planes_A": 2.487}, "cells": [{"contact_thickness": "6 planes", "contact_strains": [0.034, -0.0363], "area_A2": 112.09, "weight": 0.5, "values": {"electron_barrier_eV": null, "hole_barrier_eV": null, "work_function_of_slab_underside_eV": 3.97, "vacuum_level_change_on_adding_sheet_eV": 1.023, "rigid_work_of_separation_J_per_m2": 0.848, "spacing_between_outer_planes_A": 2.451}, "largest_force_eV_per_A": 0.008, "structure_from_learned_potential": {"cell_A": [[-1.896, 9.853, 0.0], [-11.377, 0.0, 0.0], [0.0, 0.0, 26.637]], "symbols": ["Zr", "Se", "Se", "Zr", "Se", "Se", "Zr", "Se", "Se", "Zr", "Se", "Se", "Zr", "Se", "Se", "Zr", "Se", "Se", "Zr", "Se", "Se", "Zr", "Se", "Se", "Zr", "Se", "Se", "Al", "Al", "Al", "Al", "Al", "Al", "Al", "Al", "Al", "Al", "Al", "Al", "Al", "Al", "Al", "Al", "Al", "Al", "Al", "Al", "Al", "Al", "Al", "Al", "Al", "Al", "Al", "Al", "Al", "Al", "Al", "Al", "Al", "Al", "Al", "Al", "Al", "Al", "Al", "Al", "Al", "Al", "Al", "Al", "Al", "Al", "Al", "Al", "Al", "Al", "Al", "Al", "Al", "Al", "Al", "Al", "Al", "Al", "Al", "Al"], "positions_A": [[-12.772, 5.788, 18.046], [-12.764, 7.976, 19.605], [-10.816, 6.896, 16.472], [-14.71, 9.091, 18.096], [-14.623, 11.315, 19.567], [-12.767, 10.124, 16.465], [-16.563, 12.372, 18.01], [-16.524, 14.538, 19.596], [-14.625, 13.495, 16.339], [-8.878, 5.762, 18.026], [-8.94, 7.942, 19.615], [-7.016, 6.866, 16.362], [-10.826, 9.073, 18.106], [-10.845, 11.305, 19.553], [-8.97, 10.09, 16.403], [-12.75, 12.404, 17.99], [-12.726, 14.555, 19.556], [-10.789, 13.444, 16.339], [-5.159, 5.765, 18.04], [-5.172, 7.95, 19.637], [-3.264, 6.934, 16.428], [-7.038, 9.037, 18.059], [-7.039, 11.257, 19.583], [-5.212, 10.165, 16.388], [-8.9, 12.347, 17.997], [-8.932, 14.506, 19.598], [-7.042, 13.468, 16.365], [-9.476, 2.002, 13.849], [-4.627, 0.948, 13.961], [-7.632, 3.973, 13.922], [-10.459, 6.939, 13.969], [0.042, -0.01, 13.967], [-2.84, 2.94, 13.886], [-5.793, 5.945, 14.002], [-8.54, 8.969, 14.004], [-0.968, 4.894, 13.915], [-3.772, 7.799, 13.996], [-10.892, 9.37, 12.66], [-6.159, 8.374, 12.693], [-7.083, 1.511, 12.694], [-9.985, 4.474, 12.662], [-12.805, 7.38, 12.68], [-2.311, 0.434, 12.678], [-5.23, 3.457, 12.679], [-8.108, 6.459, 12.68], [-0.472, 2.442, 12.659], [-3.349, 5.398, 12.701], [-10.429, 6.897, 11.119], [-5.688, 5.912, 11.119], [-8.533, 8.867, 11.119], [-9.481, 1.97, 11.119], [-12.325, 4.926, 11.119], [-3.792, 7.882, 11.119], [-4.74, 0.985, 11.119], [-7.585, 3.941, 11.119], [0.0, 0.0, 11.119], [-2.844, 2.956, 11.119], [-9.955, 4.434, 9.802], [-5.214, 3.448, 9.802], [-8.059, 6.404, 9.802], [-10.903, 9.36, 9.802], [-11.851, 2.463, 9.802], [-3.318, 5.419, 9.802], [-6.162, 8.375, 9.802], [-7.111, 1.478, 9.802], [-12.799, 7.39, 9.802], [-2.37, 0.493, 9.802], [-9.481, 1.97, 8.294], [-4.74, 0.985, 8.294], [-7.585, 3.941, 8.294], [-10.429, 6.897, 8.294], [-11.377, 0.0, 8.294], [-2.844, 2.956, 8.294], [-5.688, 5.912, 8.294], [-8.533, 8.867, 8.294], [-12.325, 4.926, 8.294], [-3.792, 7.882, 8.294], [-10.903, 9.36, 7.0], [-6.162, 8.375, 7.0], [-7.111, 1.478, 7.0], [-9.955, 4.434, 7.0], [-12.799, 7.39, 7.0], [-2.37, 0.493, 7.0], [-5.214, 3.448, 7.0], [-8.059, 6.404, 7.0], [-11.851, 2.463, 7.0], [-3.318, 5.419, 7.0]]}, "structure_after_dft": {"cell_A": [[-1.896, 9.853, 0.0], [-11.377, 0.0, 0.0], [0.0, 0.0, 26.637]], "symbols": ["Zr", "Se", "Se", "Zr", "Se", "Se", "Zr", "Se", "Se", "Zr", "Se", "Se", "Zr", "Se", "Se", "Zr", "Se", "Se", "Zr", "Se", "Se", "Zr", "Se", "Se", "Zr", "Se", "Se", "Al", "Al", "Al", "Al", "Al", "Al", "Al", "Al", "Al", "Al", "Al", "Al", "Al", "Al", "Al", "Al", "Al", "Al", "Al", "Al", "Al", "Al", "Al", "Al", "Al", "Al", "Al", "Al", "Al", "Al", "Al", "Al", "Al", "Al", "Al", "Al", "Al", "Al", "Al", "Al", "Al", "Al", "Al", "Al", "Al", "Al", "Al", "Al", "Al", "Al", "Al", "Al", "Al", "Al", "Al", "Al", "Al", "Al", "Al", "Al"], "positions_A": [[-12.739, 5.799, 18.047], [-12.744, 7.991, 19.585], [-10.801, 6.899, 16.449], [-14.686, 9.09, 18.084], [-14.602, 11.321, 19.545], [-12.749, 10.133, 16.438], [-16.558, 12.358, 18.009], [-16.504, 14.548, 19.578], [-14.601, 13.503, 16.34], [-8.859, 5.777, 18.037], [-8.924, 7.955, 19.614], [-7.008, 6.865, 16.368], [-10.795, 9.078, 18.093], [-10.829, 11.3, 19.548], [-8.945, 10.088, 16.385], [-12.708, 12.397, 17.99], [-12.716, 14.561, 19.549], [-10.768, 13.459, 16.334], [-5.153, 5.756, 18.042], [-5.151, 7.962, 19.619], [-3.26, 6.936, 16.41], [-7.028, 9.043, 18.051], [-7.024, 11.263, 19.584], [-5.197, 10.175, 16.38], [-8.886, 12.346, 17.995], [-8.917, 14.51, 19.603], [-7.032, 13.462, 16.38], [-9.479, 1.983, 13.82], [-4.642, 0.948, 13.935], [-7.646, 3.955, 13.922], [-10.457, 6.915, 13.968], [0.04, -0.013, 13.967], [-2.843, 2.946, 13.858], [-5.792, 5.955, 13.987], [-8.553, 8.954, 13.994], [-0.958, 4.877, 13.915], [-3.755, 7.808, 13.998], [-10.896, 9.357, 12.645], [-6.163, 8.373, 12.679], [-7.088, 1.501, 12.662], [-9.98, 4.458, 12.632], [-12.795, 7.375, 12.654], [-2.316, 0.443, 12.644], [-5.235, 3.46, 12.648], [-8.105, 6.441, 12.647], [-0.474, 2.442, 12.628], [-3.344, 5.404, 12.676], [-10.429, 6.897, 11.106], [-5.688, 5.912, 11.106], [-8.533, 8.867, 11.106], [-9.481, 1.97, 11.106], [-12.325, 4.926, 11.106], [-3.792, 7.882, 11.106], [-4.74, 0.985, 11.106], [-7.585, 3.941, 11.106], [0.0, 0.0, 11.106], [-2.844, 2.956, 11.106], [-9.955, 4.434, 9.808], [-5.214, 3.448, 9.808], [-8.059, 6.404, 9.808], [-10.903, 9.36, 9.808], [-11.851, 2.463, 9.808], [-3.318, 5.419, 9.808], [-6.162, 8.375, 9.808], [-7.111, 1.478, 9.808], [-12.799, 7.39, 9.808], [-2.37, 0.493, 9.808], [-9.481, 1.97, 8.311], [-4.74, 0.985, 8.311], [-7.585, 3.941, 8.311], [-10.429, 6.897, 8.311], [-11.377, 0.0, 8.311], [-2.844, 2.956, 8.311], [-5.688, 5.912, 8.311], [-8.533, 8.867, 8.311], [-12.325, 4.926, 8.311], [-3.792, 7.882, 8.311], [-10.903, 9.36, 7.037], [-6.162, 8.375, 7.037], [-7.111, 1.478, 7.037], [-9.955, 4.434, 7.037], [-12.799, 7.39, 7.037], [-2.37, 0.493, 7.037], [-5.214, 3.448, 7.037], [-8.059, 6.404, 7.037], [-11.851, 2.463, 7.037], [-3.318, 5.419, 7.037]]}}, {"contact_thickness": "7 planes", "contact_strains": [0.034, -0.0363], "area_A2": 112.09, "weight": 0.5, "values": {"electron_barrier_eV": null, "hole_barrier_eV": null, "work_function_of_slab_underside_eV": 4.039, "vacuum_level_change_on_adding_sheet_eV": 0.996, "rigid_work_of_separation_J_per_m2": 0.695, "spacing_between_outer_planes_A": 2.522}, "largest_force_eV_per_A": 0.013, "structure_from_learned_potential": {"cell_A": [[-1.896, 9.853, 0.0], [-11.377, 0.0, 0.0], [0.0, 0.0, 28.096]], "symbols": ["Zr", "Se", "Se", "Zr", "Se", "Se", "Zr", "Se", "Se", "Zr", "Se", "Se", "Zr", "Se", "Se", "Zr", "Se", "Se", "Zr", "Se", "Se", "Zr", "Se", "Se", "Zr", "Se", "Se", "Al", "Al", "Al", "Al", "Al", "Al", "Al", "Al", "Al", "Al", "Al", "Al", "Al", "Al", "Al", "Al", "Al", "Al", "Al", "Al", "Al", "Al", "Al", "Al", "Al", "Al", "Al", "Al", "Al", "Al", "Al", "Al", "Al", "Al", "Al", "Al", "Al", "Al", "Al", "Al", "Al", "Al", "Al", "Al", "Al", "Al", "Al", "Al", "Al", "Al", "Al", "Al", "Al", "Al", "Al", "Al", "Al", "Al", "Al", "Al", "Al", "Al", "Al", "Al", "Al", "Al", "Al", "Al", "Al", "Al"], "positions_A": [[-12.762, 5.802, 19.507], [-12.754, 7.991, 21.065], [-10.81, 6.908, 17.928], [-14.699, 9.103, 19.556], [-14.616, 11.327, 21.028], [-12.761, 10.138, 17.919], [-16.553, 12.385, 19.469], [-16.516, 14.55, 21.056], [-14.614, 13.509, 17.802], [-8.874, 5.778, 19.487], [-8.934, 7.958, 21.073], [-7.011, 6.881, 17.825], [-10.821, 9.087, 19.559], [-10.835, 11.317, 21.011], [-8.962, 10.105, 17.86], [-12.742, 12.412, 19.451], [-12.719, 14.566, 21.017], [-10.783, 13.459, 17.801], [-5.151, 5.78, 19.5], [-5.164, 7.965, 21.096], [-3.254, 6.946, 17.889], [-7.032, 9.051, 19.519], [-7.031, 11.272, 21.042], [-5.202, 10.176, 17.85], [-8.892, 12.36, 19.454], [-8.925, 14.52, 21.055], [-7.031, 13.484, 17.823], [-9.479, 2.0, 15.318], [-4.626, 0.945, 15.429], [-7.623, 3.967, 15.389], [-10.444, 6.937, 15.42], [0.031, -0.009, 15.418], [-2.849, 2.943, 15.356], [-5.789, 5.938, 15.467], [-8.535, 8.965, 15.46], [-0.958, 4.893, 15.379], [-3.772, 7.802, 15.451], [-10.895, 9.371, 14.098], [-6.157, 8.372, 14.13], [-7.086, 1.508, 14.127], [-9.975, 4.464, 14.091], [-12.8, 7.38, 14.118], [-2.323, 0.447, 14.098], [-5.228, 3.454, 14.091], [-8.094, 6.445, 14.102], [-0.476, 2.448, 14.094], [-3.343, 5.398, 14.141], [-10.429, 6.897, 12.599], [-5.688, 5.912, 12.599], [-8.533, 8.867, 12.599], [-9.481, 1.97, 12.599], [-12.325, 4.926, 12.599], [-3.792, 7.882, 12.599], [-4.74, 0.985, 12.599], [-7.585, 3.941, 12.599], [0.0, 0.0, 12.599], [-2.844, 2.956, 12.599], [-9.955, 4.434, 11.191], [-5.214, 3.448, 11.191], [-8.059, 6.404, 11.191], [-10.903, 9.36, 11.191], [-11.851, 2.463, 11.191], [-3.318, 5.419, 11.191], [-6.162, 8.375, 11.191], [-7.111, 1.478, 11.191], [-12.799, 7.39, 11.191], [-2.37, 0.493, 11.191], [-9.481, 1.97, 9.791], [-4.74, 0.985, 9.791], [-7.585, 3.941, 9.791], [-10.429, 6.897, 9.791], [-11.377, 0.0, 9.791], [-2.844, 2.956, 9.791], [-5.688, 5.912, 9.791], [-8.533, 8.867, 9.791], [-12.325, 4.926, 9.791], [-3.792, 7.882, 9.791], [-10.903, 9.36, 8.317], [-6.162, 8.375, 8.317], [-7.111, 1.478, 8.317], [-9.955, 4.434, 8.317], [-12.799, 7.39, 8.317], [-2.37, 0.493, 8.317], [-5.214, 3.448, 8.317], [-8.059, 6.404, 8.317], [-11.851, 2.463, 8.317], [-3.318, 5.419, 8.317], [-10.429, 6.897, 7.0], [-5.688, 5.912, 7.0], [-8.533, 8.867, 7.0], [-9.481, 1.97, 7.0], [-12.325, 4.926, 7.0], [-3.792, 7.882, 7.0], [-4.74, 0.985, 7.0], [-7.585, 3.941, 7.0], [-11.377, 0.0, 7.0], [-2.844, 2.956, 7.0]]}, "structure_after_dft": {"cell_A": [[-1.896, 9.853, 0.0], [-11.377, 0.0, 0.0], [0.0, 0.0, 28.096]], "symbols": ["Zr", "Se", "Se", "Zr", "Se", "Se", "Zr", "Se", "Se", "Zr", "Se", "Se", "Zr", "Se", "Se", "Zr", "Se", "Se", "Zr", "Se", "Se", "Zr", "Se", "Se", "Zr", "Se", "Se", "Al", "Al", "Al", "Al", "Al", "Al", "Al", "Al", "Al", "Al", "Al", "Al", "Al", "Al", "Al", "Al", "Al", "Al", "Al", "Al", "Al", "Al", "Al", "Al", "Al", "Al", "Al", "Al", "Al", "Al", "Al", "Al", "Al", "Al", "Al", "Al", "Al", "Al", "Al", "Al", "Al", "Al", "Al", "Al", "Al", "Al", "Al", "Al", "Al", "Al", "Al", "Al", "Al", "Al", "Al", "Al", "Al", "Al", "Al", "Al", "Al", "Al", "Al", "Al", "Al", "Al", "Al", "Al", "Al", "Al"], "positions_A": [[-12.726, 5.817, 19.549], [-12.731, 8.008, 21.084], [-10.806, 6.909, 17.93], [-14.665, 9.11, 19.592], [-14.592, 11.329, 21.058], [-12.753, 10.154, 17.925], [-16.539, 12.378, 19.528], [-16.497, 14.565, 21.091], [-14.608, 13.519, 17.864], [-8.86, 5.784, 19.517], [-8.931, 7.967, 21.096], [-6.995, 6.877, 17.882], [-10.789, 9.091, 19.563], [-10.83, 11.304, 21.041], [-8.93, 10.107, 17.881], [-12.701, 12.413, 19.484], [-12.71, 14.576, 21.047], [-10.769, 13.467, 17.841], [-5.144, 5.776, 19.554], [-5.145, 7.975, 21.122], [-3.261, 6.95, 17.922], [-7.023, 9.059, 19.551], [-7.025, 11.272, 21.087], [-5.182, 10.19, 17.908], [-8.888, 12.349, 19.489], [-8.921, 14.522, 21.093], [-7.017, 13.474, 17.902], [-9.476, 1.98, 15.262], [-4.66, 0.968, 15.369], [-7.634, 3.951, 15.362], [-10.451, 6.91, 15.41], [0.033, -0.01, 15.412], [-2.847, 2.941, 15.3], [-5.778, 5.935, 15.407], [-8.547, 8.945, 15.417], [-0.955, 4.871, 15.341], [-3.759, 7.811, 15.445], [-10.9, 9.36, 14.073], [-6.16, 8.375, 14.11], [-7.092, 1.5, 14.079], [-9.97, 4.45, 14.055], [-12.797, 7.373, 14.089], [-2.326, 0.449, 14.073], [-5.232, 3.453, 14.06], [-8.095, 6.432, 14.07], [-0.474, 2.442, 14.057], [-3.341, 5.404, 14.103], [-10.429, 6.897, 12.572], [-5.688, 5.912, 12.572], [-8.533, 8.867, 12.572], [-9.481, 1.97, 12.572], [-12.325, 4.926, 12.572], [-3.792, 7.882, 12.572], [-4.74, 0.985, 12.572], [-7.585, 3.941, 12.572], [0.0, 0.0, 12.572], [-2.844, 2.956, 12.572], [-9.955, 4.434, 11.176], [-5.214, 3.448, 11.176], [-8.059, 6.404, 11.176], [-10.903, 9.36, 11.176], [-11.851, 2.463, 11.176], [-3.318, 5.419, 11.176], [-6.162, 8.375, 11.176], [-7.111, 1.478, 11.176], [-12.799, 7.39, 11.176], [-2.37, 0.493, 11.176], [-9.481, 1.97, 9.782], [-4.74, 0.985, 9.782], [-7.585, 3.941, 9.782], [-10.429, 6.897, 9.782], [-11.377, 0.0, 9.782], [-2.844, 2.956, 9.782], [-5.688, 5.912, 9.782], [-8.533, 8.867, 9.782], [-12.325, 4.926, 9.782], [-3.792, 7.882, 9.782], [-10.903, 9.36, 8.328], [-6.162, 8.375, 8.328], [-7.111, 1.478, 8.328], [-9.955, 4.434, 8.328], [-12.799, 7.39, 8.328], [-2.37, 0.493, 8.328], [-5.214, 3.448, 8.328], [-8.059, 6.404, 8.328], [-11.851, 2.463, 8.328], [-3.318, 5.419, 8.328], [-10.429, 6.897, 7.013], [-5.688, 5.912, 7.013], [-8.533, 8.867, 7.013], [-9.481, 1.97, 7.013], [-12.325, 4.926, 7.013], [-3.792, 7.882, 7.013], [-4.74, 0.985, 7.013], [-7.585, 3.941, 7.013], [-11.377, 0.0, 7.013], [-2.844, 2.956, 7.013]]}}], "notes_on_the_results": {"why_null": "Values of electron_barrier_eV and hole_barrier_eV that aren't known to be sound are left out.", "notes": ["some of the sheet's atoms lie about a bond's length from the contact's, so mixed states may lie in its gap"]}, "run_times": ["starting structure from the learned potential PET-MAD, 2 runs (87 to 97 atoms): 66 to 70 s each on 16 vCPUs (AMD EPYC).", "r²SCAN+rVV10 relaxation in our DFT code (87 atoms): 172 s on 16 vCPUs (AMD EPYC).", "r²SCAN+rVV10 single point in our DFT code, 2 runs (87 to 97 atoms): 85 to 87 s each on 60 vCPUs (AMD EPYC).", "r²SCAN+rVV10 single points on the whole and its two parts in our DFT code (87 atoms): 125 s on 16 vCPUs (AMD EPYC).", "r²SCAN+rVV10 relaxation in our DFT code (97 atoms): 125 s on 60 vCPUs (AMD EPYC).", "r²SCAN+rVV10 single points on the whole and its two parts in our DFT code (97 atoms): 123 s on 60 vCPUs (Intel Xeon).", "single point in r²SCAN+rVV10, in our DFT code, 2 runs (60 to 70 atoms): 40 to 73 s each on 16 vCPUs (Intel Xeon)."]}